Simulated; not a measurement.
{"formula": "TiNiAs", "space_group": "P-62m", "property": "magnetic ground state among collinear orders", "method": {"name": "r²SCAN", "program": "dft", "known_error": "On metals with no moment on V to Ni or in an f shell in our tests, it told rightly whether a magnet has a net moment or is an antiferromagnet in 4 of 7, gave moments to 7 of 18 that have no magnetic order, and made weak magnets' moments several times too large. Its competing phases and elements may have used any of our builds. Put on one zero, their energies agreed within 0.13 meV per atom in nine of ten, but about one magnetic run in fifty ended in another state."}, "notes": ["The moments are spins alone, and a site's is that within a sphere whose radius is about 0.4 of its atom's shortest bond.", "r²SCAN can give a metal moments that are too large, or that the real one lacks, and can choose the wrong order."], "caution": "Some of these results are doubtful; see the notes after them.", "structure": {"cell": {"a": 6.173, "c": 3.737}, "sites": [["Ti", "3f", 0.417, 0, 0], ["Ni", "3g", 0.7494, 0, 0.5], ["As", "1a", 0, 0, 0], ["As", "2d", "1/3", "2/3", 0.5]], "relaxed_in": "r²SCAN", "starting_structure": "a calculated one from the Open Quantum Materials Database"}, "values": {"magnetic_order": "antiferromagnetic", "kind_of_order_is_decided_in_this_method": true, "net_moment_μB_per_formula_unit": 0.0, "site_moments_μB": {"Ti": [0.59, -0.59]}, "list_of_orders": [{"order": "the ground state's order (spins opposed in none of the Ti–Ti pairs at 3.24 Å, all at 3.71 Å and none at 4.41 Å)", "energy_meV_per_magnetic_atom": -16.4}, {"order": "parallel spins (0.4 μB on Ti)", "energy_meV_per_magnetic_atom": 0}, {"order": "spins opposed in 2/3 of the Ti–Ti pairs at 3.24 Å, all at 3.71 Å and none at 4.41 Å (0.3 μB on Ti)", "energy_meV_per_magnetic_atom": 8.1}, {"order": "spins opposed in 2/3 of the Ti–Ti pairs at 3.24 Å, all at 3.71 Å and 2/3 at 4.41 Å (0.3 μB on Ti)", "energy_meV_per_magnetic_atom": 10.3}]}, "ground_state": {"method": "r²SCAN", "program": "dft", "energy_above_hull_meV_per_atom": 22}, "notes_on_the_results": {"notes": ["By their coarse meshes of k-points, the list's energies can be several meV off.", "The crystal lies 22 meV per atom above another structure of this formula, one from the Materials Project in space group Pnma.", "Spins are parallel out to 3.21 Å, and opposed in all of the Ti–Ti pairs at 3.74 Å and in none at 4.46 Å. The spins form alternating (001) layers, 3.7 Å apart.", "This is the lowest state found from seven collinear starts. The list's distances and energies, per Ti, are from rougher runs with fewer k-points, on the structure relaxed from parallel spins. With the two compared states relaxed and with the full k-points, this state lies 21 meV per Ti below parallel spins. The list leaves out the state without moments, which lies at +17.5.", "The ground state's bands, in r²SCAN, touch or overlap only slightly, and that functional can close a real gap."]}}